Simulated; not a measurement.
{"formula": "ScZrMn4", "space_group": "F-43m", "property": "orbital make-up of the electronic states", "method": {"name": "r²SCAN, with Löwdin's projections of the states", "program": "our DFT code", "known_error": "In our tests on 61 crystals, our DFT code and VASP agreed within 0.05 eV on a centre and 1 point on a share nine times in ten, but another choice of orbitals often changes a share by 10 to 60% of itself, and typically moves a centre by 0.1 eV, or by 0.3 for an early metal's d and 0.7 for a metal's p."}, "notes": ["Our DFT code projects the states on free atoms' orbitals, made orthogonal by Löwdin's method, and our own script averages over energy, so counts and shares are approximate.", "A shell's centre is the mean energy of the middle 80% of its filled states, over all its element's atoms, and its marks are the means around their 10% and 90% points. Its count includes its share of the bonds, so a formally empty shell has one too.", "Energies are from the Fermi level, and states are counted down to −12 eV, or −17 for Sc 3d and Zr 4d. A shell may have gaps between its marks, so its centre is a mean and needn't be a level. Weight in a distant band can pull a mark far out, and the centre too.", "Densities of states are of both spins, and are converged to about 5%, except beside narrow peaks and in dips. Those at the Fermi level are averaged over about 0.1 eV, so beside a steep edge they take in its tail.", "The rest of the states lies in shells that aren't named, such as most elements' outer s, or in no orbital, as between the atoms. Most metals' empty p shells aren't projected on, so their neighbours' counts and shares take in part of that weight.", "The d shell of Sc is wide enough to take in part of the neighbours' states, so its weight in the filled states and at the Fermi level can be too high.", "The remaining notes are on the crystal's structure and ground state.", "r²SCAN can give a metal moments that are too large, or that the real one lacks, and can choose the wrong order.", "r²SCAN's large moments on Mn made several metals' volumes over 5% too large in our tests."], "caution": "The crystal's structure or ground state is in some doubt; see the notes after the results.", "values": {"filled_shells": {"Sc 3d": {"electrons_per_atom": 1.9, "centre_eV": -1.58, "lower_mark_eV": -3.9, "upper_mark_eV": -0.2}, "Zr 4d": {"electrons_per_atom": 3.3, "centre_eV": -1.74, "lower_mark_eV": -4.0, "upper_mark_eV": -0.4}, "Mn 3d": {"electrons_per_atom": 5.7, "centre_eV": -2.88, "lower_mark_eV": -4.0, "upper_mark_eV": -0.9}}, "states_at_the_fermi_level_per_eV_per_atom": 0.69, "mean_states_per_eV_per_atom_in_ranges_from_the_fermi_level": {"−1.5 to 0 eV": 0.93, "−0.3 to 0 eV": 0.86, "0 to 0.3 eV": 0.61, "0 to 1.5 eV": 1.25}, "shares_at_the_fermi_level_percent": {"Mn 3d": 45, "Zr 4d": 19, "Sc 3d": 16, "the rest": 20}, "states_at_the_fermi_level_per_eV_per_atom_of_its_element": {"Sc 3d": 0.67, "Zr 4d": 0.77, "Mn 3d": 0.47}}, "structure": {"cell": {"a": 7.333}, "sites": [["Sc", "4a", 0, 0, 0], ["Zr", "4c", 0.25, 0.25, 0.25], ["Mn", "16e", 0.6251, 0.6251, 0.6251]], "relaxed_in": "r²SCAN", "starting_structure": "a calculated one from the Alexandria database"}, "ground_state": {"method": "r²SCAN", "program": "our DFT code", "energy_above_hull_meV_per_atom": 30, "magnetic_order": "antiferromagnetic"}, "notes_on_the_results": {"notes": ["Within 1.5 eV of the Fermi level the density of states, per eV and atom and averaged over about 0.1 eV, is highest (2.09) at +0.80 eV. It stays above half of that from +0.38 to +1.33 eV. Within 1.5 eV of the Fermi level it is lowest (0.59) at +0.15 eV.", "The remaining notes are on the crystal's structure and ground state.", "In its magnetic order, a distortion strains the crystal by up to 2.4%, which is averaged out in the structure that is given."]}, "run_times": {"this_property": ["Our DFT code, r²SCAN single point with density of states (6 atoms, 10×10×10 k-mesh, 18×18×18 k-mesh for the density of states, spin-polarised): 1.7 min on 16 vCPUs (AMD EPYC)."]}}